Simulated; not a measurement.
{"formula": "PbCrO4", "space_group": "Pnma", "property": "Bader charges", "method": {"name": "r²SCAN, with Bader's analysis of the density", "program": "our DFT code", "known_error": "In our tests on over 100 crystals, our DFT code's and VASP's mean charges of an element differed by 0.01 e in the median, and by about 0.3 e at most, in perchlorates, where our DFT code's match a calculation with all the electrons."}, "notes": ["A Bader charge is not an oxidation state: in a salt it's usually smaller, and in an alloy it also counts how the atoms share the space.", "Our own script averages the atoms' charges, and gives any maximum of the density on a bond between two like atoms of a non-metal or metalloid to those atoms.", "The values leave out spin–orbit coupling.", "The remaining notes are on the crystal's structure and ground state.", "A real form can lie above another if it is made at high pressure or temperature. DFT can also misrank two forms, as r²SCAN puts rutile above anatase, and hcp Co above bcc.", "The gap in r²SCAN is typically 20 to 30% too narrow, by our tests."], "values": {"mean_charges_e": {"Pb": 1.59, "Cr": 2.17, "O": -0.94}, "mean_basin_volumes_Å3": {"Pb": 21.1, "Cr": 7.0, "O": 15.0}}, "structure": {"cell": {"a": 8.34, "b": 5.705, "c": 7.412}, "sites": [["Pb", "4c", 0.2052, 0.25, 0.1951], ["Cr", "4c", 0.056, 0.25, 0.6766], ["O", "4c", 0.2002, 0.25, 0.5272], ["O", "4c", 0.3815, 0.25, 0.9206], ["O", "8d", 0.0721, 0.0089, 0.7997]], "relaxed_in": "r²SCAN", "starting_structure": "a measured one from the Crystallography Open Database"}, "ground_state": {"method": "r²SCAN", "program": "our DFT code", "energy_above_hull_meV_per_atom": 21, "magnetic_order": "none"}, "notes_on_the_results": {"notes": ["The remaining notes are on the crystal's structure and ground state.", "The crystal lies 21 meV per atom above another structure of this formula, a measured one (COD 9015975) in space group P2_1/c."]}, "run_times": {"this_property": ["Our DFT code, r²SCAN single point with Bader charges (24 atoms, 120 k-points): 9 s on 16 vCPUs (AMD EPYC)."]}}